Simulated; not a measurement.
{"property": "migration barrier of a dopant or an impurity", "host": "TiN", "host_structure": "rock-salt", "guest": "F", "defect": "F on a site of N, paired with a vacancy of N", "definition": "The highest point of the lowest path that was found on which the guest can travel without end in at least one direction, counted from the defect's lowest form (a form is a relaxed local minimum). As for diffusion in equilibrium, the path needn't pass through that form, though a guest that starts there has to get out of it first. Only paths on which the vacancy stays within 4.3 Å of the guest's site count, so the path has any way that the vacancy needs round the guest as well as their exchange. At most one host atom may be on a site of another element, and it has to stay near the guest. It leaves out the energy to form the vacancy.", "method": "Plane-wave PAW DFT in our DFT code, on the host's r²SCAN lattice, with the supercell fixed and all atoms free. Forms were relaxed from many starts and joined by climbing-image elastic bands, in r²SCAN at 420 eV, in 128 sites with 2×2×2 k-points. In all it took 24 relaxations and 21 bands in r²SCAN. r²SCAN's barrier is from single points on the deciding structures, at 520 eV with 4×4×4 k-points. It has no spin polarisation. There is no zero-point, thermal, spin–orbit or added dispersion term.", "known_errors": "r²SCAN missed 10 measured activation energies of solutes in Cu and Al by 0.23 eV on average (at worst 0.56 too low). No other host was checked. The search can miss a lower form or path. A second one, with other random starts and twice the effort, moved 3 of 97 barriers by over 0.1 eV. VASP, on the same structures, came within 0.02 eV of 18 r²SCAN barriers of closed-shell defects in hosts with a gap, on average, and 0.11 at worst.", "migration_barrier_eV": {"r2SCAN": 2.72}, "r2SCAN_barrier_is_for_travel": "in all three dimensions", "highest_hop_in_which_the_guest_moves": {"top_over_the_lowest_form_eV": {"r2SCAN": 1.84}, "top_over_its_own_lower_end_in_r2SCAN_as_relaxed_eV": 1.82}, "directions": {"about": "These are r²SCAN's as relaxed, and those by extent count from form A. Directions and planes are in the conventional cell, and stand for their equivalents, which together may span more dimensions than one path does. All but the lowest had a lighter search, and so are upper bounds.", "r2SCAN_barriers_by_extent_of_travel_eV": {"in all three dimensions": 2.77}}, "path": {"about": "Structures and energies here are r²SCAN's as relaxed, before the final single points, and energies count from form A. A letter stands for all of a form's copies by symmetry, and a hop may be taken either way. Up to five of the lowest forms are listed, with those on the path. Other atoms than those named may lie well off their sites.", "forms": {"A": {"r2SCAN_energy_eV": 0.0, "is": "F on a site of N, with a site of N empty 3.0 Å from its own. Nearest to the guest are 6 Ti at 2.29 to 2.30 Å."}, "B": {"r2SCAN_energy_eV": 0.14, "is": "F on a site of N, with a site of N empty 4.2 Å from its own. Nearest to the guest are 6 Ti at 2.30 to 2.33 Å."}, "C": {"r2SCAN_energy_eV": 2.61, "is": "F 0.4 Å from a site of N, with a site of N empty 3.0 Å from its own. Nearest to the guest are 3 Ti at 2.07 to 2.12 Å, 1 N at 2.32 Å and 2 Ti at 2.48 Å."}}, "hops": [{"hop": 1, "between": ["A", "C"], "largest_moves": "N by 1.7 Å and F by 0.4 Å", "r2SCAN_energies_along_it_eV": [0.0, 0.72, 2.14, 2.77, 2.61], "is_the_highest": true}, {"hop": 2, "between": ["A", "A"], "largest_moves": "F by 3.0 Å", "r2SCAN_energies_along_it_eV": [0.0, 0.43, 1.42, 1.82, 1.56, 0.93, 0.28, 0.01]}], "a_sequence_of_hops_that_repeats": [1, 1, 2], "at_the_highest_saddle": "Nearest to the guest are 6 Ti at 2.11 to 2.57 Å and 1 N at 2.41 Å."}, "r2SCAN_as_relaxed_by_sites_in_the_supercell_eV": {"128": 2.77}, "structures": {"about": "The cells are the host's r²SCAN ones. The atoms are those within 4.5 Å of the guest, in Å from it, as r²SCAN relaxed them. The saddle needn't lie beside the lowest form.", "space_group": "Fm-3m (225)", "conventional_cell_ang": [[4.233, 0.0, 0.0], [0.0, 4.233, 0.0], [0.0, 0.0, 4.233]], "supercell_ang": [[0.0, 8.465, 8.465], [8.465, 0.0, 8.465], [8.465, 8.465, 0.0]], "lowest_form": ["F 0.00 0.00 0.00", "Ti -0.04 2.29 0.00", "Ti 2.29 -0.04 0.00", "Ti 0.01 0.01 -2.30", "Ti -2.30 0.01 0.00", "Ti 0.01 -2.30 0.00", "Ti 0.01 0.01 2.30", "N -2.08 -2.08 0.00", "N -2.09 0.01 -2.10", "N 0.01 -2.09 -2.10", "N -2.09 0.01 2.10", "N 0.01 -2.09 2.10", "N 0.02 2.11 -2.08", "N 2.11 0.02 -2.08", "N 0.02 2.11 2.08", "N 2.11 0.02 2.08", "N -2.10 2.12 0.00", "N 2.12 -2.10 0.00", "Ti -2.09 -2.09 -2.10", "Ti -2.09 -2.09 2.11", "Ti -2.08 2.12 -2.10", "Ti 2.12 -2.08 -2.10", "Ti -2.08 2.11 2.10", "Ti 2.11 -2.08 2.10", "Ti 2.12 2.12 -2.16", "Ti 2.12 2.12 2.16", "N -4.25 0.01 0.00", "N 0.01 -4.25 0.00", "N 0.01 0.01 -4.26", "N 0.01 0.01 4.26", "N 0.01 4.27 0.00", "N 4.27 0.01 0.00"], "highest_saddle": ["F 0.00 0.00 0.00", "Ti -2.09 0.15 0.21", "Ti 0.23 0.14 -2.12", "Ti 0.24 -2.16 0.20", "Ti 0.33 2.30 0.30", "N 1.74 0.83 1.45", "Ti 0.22 0.18 2.48", "Ti 2.57 0.03 0.03", "N -1.88 0.13 -1.91", "N -1.87 -1.96 0.20", "N 0.24 -1.97 -1.92", "N -1.83 2.24 0.21", "N 0.26 2.22 -1.88", "N -1.86 0.14 2.30", "N 0.26 -1.92 2.29", "N 2.36 0.13 -1.97", "N 2.36 -1.97 0.18", "Ti -1.86 -1.96 -1.91", "N 0.15 2.35 2.41", "Ti -1.83 2.23 -1.88", "Ti -1.85 -1.95 2.30", "Ti 2.34 -1.99 -1.93", "Ti -1.90 2.25 2.30", "Ti 2.35 2.25 -1.99", "Ti 2.35 -2.05 2.31", "N -4.04 0.13 0.19", "N 0.23 0.14 -4.08", "Ti 2.37 2.34 2.43", "N 0.24 -4.13 0.20", "N 0.26 4.35 0.22", "Ti -4.00 0.15 -1.95", "Ti -1.91 0.14 -4.04", "N 0.25 0.15 4.47", "Ti -4.00 -2.02 0.21"]}, "warnings_in_any_run_including_those_set_aside": {"cutoff_below_recommended": "The cutoff of 420 eV is below the recommended 500 eV.", "neb_end_point": "The last end point has a residual force of 0.135 eV/Å, so the barrier from this end point is underestimated."}, "run_times": ["a stretch of the search, which is many r²SCAN relaxations and elastic bands, in our DFT code, 4 runs (127 atoms): 1,071 to 6,590 s each on 16 vCPUs (AMD EPYC).", "r²SCAN single point, at the higher cutoff and on the finer mesh, in our DFT code, 4 runs (127 atoms): 370 to 469 s each on 16 vCPUs (AMD EPYC)."]}